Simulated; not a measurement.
{"formula": "Y10In3Sn3", "space_group": "P-62m", "property": "magnetic ground state among collinear orders", "method": {"name": "r²SCAN", "program": "dft", "known_error": "On metals with no moment on V to Ni or in an f shell in our tests, it told rightly whether a magnet has a net moment or is an antiferromagnet in 4 of 7, gave moments to 7 of 18 that have no magnetic order, and made weak magnets' moments several times too large. Its competing phases and elements may have used any of our builds. Put on one zero, their energies agreed within 0.13 meV per atom in nine of ten, but about one magnetic run in fifty ended in another state."}, "notes": ["The moments are spins alone, and a site's is that within a sphere whose radius is about 0.4 of its atom's shortest bond.", "A label such as Y1 counts that element's sites, in the structure's order.", "The values with spin–orbit coupling rest on a further run, with no atom moved and the spins started along c. All the others leave it out.", "The polarisation is averaged over about 0.1 eV."], "caution": "Some of these results are doubtful; see the notes after them.", "values": {"magnetic_order": "ferromagnetic", "kind_of_order_is_decided_in_this_method": true, "net_moment_μB_per_formula_unit": 0.69, "magnetisation_T": 0.017, "site_moments_μB": {"Y1": -0.04, "Y2": 0.09}, "spin_polarisation_at_fermi_level_percent": 7, "with_spin_orbit": {"net_spin_moment_μB_per_formula_unit": 0.75}, "without_it_on_the_same_k_points": {"net_spin_moment_μB_per_formula_unit": 0.76}, "list_of_orders": [{"order": "parallel spins", "energy_meV_per_magnetic_atom": 0}, {"order": "no moments", "energy_meV_per_magnetic_atom": 10.5}]}, "structure": {"cell": {"a": 8.964, "c": 6.696}, "sites": [["Y", "3f", 0.2404, 0, 0], ["Y", "3g", 0.7603, 0, 0.5], ["Y", "4h", "1/3", "2/3", 0.2462], ["In", "3f", 0.6027, 0, 0], ["Sn", "3g", 0.397, 0, 0.5]], "relaxed_in": "r²SCAN", "starting_structure": "a calculated one from the Alexandria database"}, "ground_state": {"method": "r²SCAN", "program": "dft", "energy_above_hull_meV_per_atom": 0}, "notes_on_the_results": {"notes": ["By their coarse meshes of k-points, the list's energies can be several meV off.", "DFT often gives a metal weak moments that the real one lacks, so this one's may not be real.", "This is the lowest state found from seven collinear starts. The list's distances and energies, per magnetic atom, are from rougher runs with fewer k-points, on the structure relaxed from parallel spins. With the full k-points, and relaxed only where that promised a gain, the best other state lies 8.9 meV per magnetic atom higher. The atoms that count as magnetic here are 3/10 of the Y."]}}